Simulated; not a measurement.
{"formula": "ScPd", "space_group": "Pm-3m", "property": "shifts of the vibrations at Γ with pressure", "method": {"name": "harmonic modes at Γ, from force constants by perturbation theory in r²SCAN, in cells with 2% less and more volume, with the shape and atoms relaxed", "program": "The DFT code, with our own scripts for the modes and their slopes", "known_error": "In our only test on a metal, Sb, the slope was nearly twice the measured one, while in 14 insulators without moments, half of 62 measured slopes, all under 10 cm⁻¹ per GPa, were met within 0.4."}, "notes": ["A Grüneisen parameter is −d ln ν/d ln V, and a slope is that times the frequency over the bulk modulus, both at zero pressure and 0 K.", "In our tests, two codes' Grüneisen parameters differed by up to 0.15 for lines above 170 cm⁻¹, and mostly by up to 0.4 for those from 90 to 150, and none under 90 was compared. For a line near 90 cm⁻¹ that pressure softens fast, they were −5.9 and −4.4.", "In our tests on 20 non-magnetic metals in r²SCAN, 1.5 times the k-points along each axis changed the highest line's Grüneisen parameter by 3% or less in 18, and by 10 and 14% in the other two.", "The k-points can move a metal's low modes far: in our tests a denser mesh raised one by half in one metal, and made a large imaginary one real in another."], "caution": "Some of these results are doubtful; see the notes after them.", "structure": {"cell": {"a": 3.294}, "sites": [["Sc", "1a", 0, 0, 0], ["Pd", "1b", 0.5, 0.5, 0.5]], "relaxed_in": "r²SCAN", "starting_structure": "a measured one from the Crystallography Open Database"}, "values": {"highest_mode_slope_cm-1_per_GPa": 3.4, "highest_mode_gruneisen_parameter": 2.6, "least_gruneisen_parameter_of_modes_from_50_cm-1": 2.6, "modes": [{"frequency_cm-1": 161, "symmetry": "T1u", "allowed_in": "infrared", "gruneisen_parameter": 2.6, "slope_cm-1_per_GPa": 3.4, "kinetic_energy_and_motion": "Sc 70%, Pd 30%"}], "bulk_modulus_GPa": 121}, "ground_state": {"method": "r²SCAN", "program": "dft", "energy_above_hull_meV_per_atom": 0, "magnetic_order": "none"}, "notes_on_the_results": {"notes": ["If it's really a metal, free electrons largely hide the infrared lines.", "A separate calculation of its harmonic spectrum, by frozen waves, found no imaginary mode at its own wavevectors.", "The remaining notes are on the crystal's structure and ground state.", "Learned potentials relaxed some other structures of this formula and put them higher, and DFT didn't calculate them, so one may still be lower."]}, "run_times": {"this_property": ["r²SCAN relaxation in a fixed cell, 3 runs (2 atoms, 5,488 k-points, 1 step): 8 to 9 s each on 4 vCPUs (AMD EPYC), summing to 26 s.", "r²SCAN DFPT Γ-point phonons with their ground state, 3 runs (2 atoms, 5,488 k-points): 26 to 32 s each on 16 vCPUs (AMD EPYC), summing to 90 s.", "Together these used 26 vCPU-minutes."]}}